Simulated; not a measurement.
{"formula": "FeCl3", "space_group": "R-3", "property": "band gap", "method": {"name": "HSE06, without phonons or spin–orbit coupling", "program": "dft", "known_error": "In our tests on 44 magnetic insulators of 3d metals, HSE06 missed the measured gap, mostly an edge of absorption, by 0.7 eV on average, and was usually too wide."}, "notes": ["Whether the gap is direct is judged in the zone of the magnetic cell, which is twice as large as the crystal's primitive cell and folds its bands.", "Excitations within a partly filled d shell can absorb light far below this gap.", "The remaining notes are on the crystal's structure and ground state.", "r²SCAN+U+rVV10 can choose the wrong magnetic order, or give one to a crystal that really has none."], "structure": {"cell": {"a": 6.071, "c": 17.353}, "sites": [["Fe", "6c", 0, 0, 0.1665], ["Cl", "18f", 0.0006, 0.3556, 0.4212]], "relaxed_in": "r²SCAN+U+rVV10 (U = 2.5 eV on Fe)", "starting_structure": "a measured one from the Crystallography Open Database"}, "values": {"band_gap_eV": 2.86, "gap_type": "indirect", "least_direct_gap_eV": 2.95, "sizes_of_the_largest_moments_within_atomic_spheres_μB": {"Fe": 4.11, "Cl": 0.21}}, "measured": ["Measured: ordered moment 4.3 μB (for Fe, 4.2 K).", "Measured: ordered moment 4.3 μB (for Fe, 4.2 K, neutron diffraction)."], "ground_state": {"method": "r²SCAN+U+rVV10", "program": "dft", "energy_above_hull_meV_per_atom": 0, "band_gap_eV": 2.17, "magnetic_order": "antiferromagnetic"}, "run_times": {"this_property": ["HSE06 single point with band energies (16 atoms, 25 k-points, bands at 5 k-points, spin-polarised): 43 s on 16 vCPUs (AMD EPYC)."]}}